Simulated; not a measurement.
{"formula": "Sr2BN2F", "space_group": "Pnma", "property": "point defect", "of": {"defect": "Si on B's site"}, "method": {"name": "r²SCAN supercell at one k-point, searched from several starting structures in PBEsol, corrected for its size, and set against HSE06's band edges", "program": "VASP 6.6.1, with our DFT code for the band edges and the permittivity, and pydefect 0.10.1 for the correction", "known_error": "Twenty donors' levels were 0.15 eV from measured ones on average, but the seven deeper than 0.1 eV were 0.4 off and the worst 1.4; formation energies were 0.5 eV off for Schottky and Frenkel pairs, nearly all in halides, and a like calculation of neutral oxygen vacancies was 0.8 eV off."}, "notes": ["Charges from +1 to −3 were calculated, in a supercell of 72 atoms whose images lie 9.9 Å apart. There, at one mean-value k-point, away from Γ, VASP relaxed 21 defect structures with PBEsol, and then, with r²SCAN, the best at each charge that the defect held. A relaxation stops, often at its first step in the second functional, once it is predicted to gain under 4 meV more in the first or 8 meV in the second, and that gain is counted. One that runs out of steps may have up to 50 meV left. The size correction (after Kumagai and Oba) uses a static permittivity of 9.4 to 10.4 by axis.", "F₂ and N₂ are taken as no richer than at 1000 K and 1 bar, and all else is at 0 K.", "The remaining notes are on the crystal's structure and ground state.", "The gap in r²SCAN is typically 20 to 30% too narrow, by our tests."], "caution": "Some of these results are doubtful; see the notes after them.", "structure": {"cell": {"a": 9.865, "b": 3.908, "c": 10.197}, "sites": [["Sr", "4c", 0.0262, 0.25, 0.1616], ["Sr", "4c", 0.1767, 0.25, 0.5201], ["B", "4c", 0.2289, 0.25, 0.8276], ["N", "4c", 0.1472, 0.25, 0.9337], ["N", "4c", 0.3173, 0.25, 0.7293], ["F", "4c", 0.4538, 0.25, 0.1005]], "relaxed_in": "r²SCAN", "starting_structure": "a measured one from the Crystallography Open Database"}, "values": {"host_band_gap_eV": 3.74, "stable_charges": [1, 0, -1], "transition_levels": [{"charges": "+1/0", "above_valence_band_eV": 1.23, "below_conduction_band_eV": 2.51}, {"charges": "0/-1", "above_valence_band_eV": 1.93, "below_conduction_band_eV": 1.82}], "formation_energy_with_fermi_level_at_valence_band_top_eV": {"+1": 1.38, "0": 2.61, "-1": 4.54, "-2": 8.32, "-3": 12.71}, "formation_energy_with_fermi_level_in_mid_gap_eV": 2.61, "growth_for_these_energies": {"favours_the_defect": "most", "chemical_potentials_from_elements_at_0_K_eV": {"Si": -1.26, "B": -1.57}, "in_equilibrium_with": ["solid SrF₂ from the Materials Project", "solid Sr₂Si from the Materials Project", "solid Sr₅Si₂N₆ from the Materials Project", "solid SrSiN₂ from the Materials Project"]}, "unpaired_electrons": {"+1": 0, "0": 1, "-1": 0}, "capture_of_a_carrier": {"charge_before": -1, "captures": "hole", "zero_phonon_line_eV": 1.93, "relaxation_energy_eV": 0.99, "mean_phonon_energy_meV": 45, "huang_rhys_factor": null, "classical_barrier_to_nonradiative_capture_eV": 0.22, "emission_peak_if_radiative_eV": 0.94, "emission_width_at_300_K_eV": 0.59}}, "ground_state": {"method": "r²SCAN", "program": "our DFT code", "energy_above_hull_meV_per_atom": 0, "magnetic_order": "none"}, "notes_on_the_results": {"notes": ["Aligned by the mean electrostatic potential, HSE06's valence-band top lies 0.49 eV below r²SCAN's, and its conduction-band bottom 0.20 eV above r²SCAN's, whose gap is 3.05 eV with the supercell's settings. Unless it is said below, a deep level stays put while those edges move, so its depth changes by that edge's shift.", "At a charge of +1, it has 2 N at 1.58 Å, where B had 2 N at 1.34 Å, and lies 0.3 Å off the site. At a charge of 0, with one unpaired electron and 83% of the atoms' spin on two N and one Si, it has 2 N at 1.62 Å, where B had 2 N at 1.34 Å, and lies 0.3 Å off the site. At a charge of −1, it has 2 N at 1.66 to 1.69 Å, where B had 2 N at 1.34 Å, and lies 0.3 Å off the site, and one N atom has moved 1.2 Å off its site.", "At a charge of −1 the defect can capture a hole from the valence-band top, which frees 1.93 eV. The atoms then move, by 7.3 amu^½ Å in mass-weighted distance, and give 0.99 eV to phonons, so the emission peaks at 0.94 eV. Of that relaxation, 0.36 eV is the correction for the cell's size, mostly for the ions' polarisation beyond it. The motion and its forces are only those within the cell. By the forces that set off that motion, the phonons' mean energy is 45 meV, and so the Huang–Rhys factor is 22. That makes the band 0.50 eV wide at half its height in the cold, and 0.59 eV at 300 K. The two states' parabolas cross 0.22 eV up, which is the classical barrier to capture without light. Any error in HSE06's gap passes into these energies. Stiff modes rule the phonons' mean energy, and far softer ones the atoms' motion, so that Huang–Rhys factor can't be trusted. The hole is taken from its band's edge, though by this method it first traps itself in this crystal, by 0.23 eV, which would lower the zero-phonon line by as much. In our tests in GaN, this method's emission peaks were 0.15 to 0.9 eV too low.", "Only the nearest neighbours are listed, so longer bonds may be left out. HSE06 often makes so wide a gap too narrow, by a few tenths of an eV or, in the widest, by over 2 eV, so levels may lie further from one edge or both than is given, and one just inside the true gap may be missed. The edges' error also passes into the formation energies of charged states, and of those with a shallow or localised carrier."]}, "run_times": {"this_property": ["Our DFT code, r²SCAN single point (24 atoms, 24 k-points): 14 s on 4 vCPUs (AMD EPYC).", "Our DFT code, HSE06 single point (24 atoms, 12 k-points): 58 s on 16 vCPUs (AMD EPYC).", "Our DFT code, r²SCAN single point with band energies (24 atoms, 48 k-points, bands at 4 k-points): 24 s on 4 vCPUs (AMD EPYC).", "Our DFT code, r²SCAN DFPT Γ-point phonons, permittivity and Born charges with their ground state (24 atoms, 24 k-points, further k-points of its own for the field's response): 51 s on 16 vCPUs (AMD EPYC).", "pydefect, finite-size charge corrections, 23 runs: 2 to 5 s each on 4 vCPUs (AMD EPYC), summing to 57 s.", "Its runs, timed or not, include those on the perfect crystal, and any on an element, but not those behind its hull of competing phases."]}}